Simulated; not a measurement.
{"formula": "CsBiCr2O8", "space_group": "P-3", "property": "band gap", "method": {"name": "HSE06, without phonons or spin–orbit coupling, but for the values that name the coupling", "program": "dft", "known_error": "We have no test on chromates, and in our tests on 35 oxides of other early transition metals with wide gaps, HSE06 lay 1.0 eV above the measured edge of absorption on average."}, "notes": ["The chromate ion also absorbs light below this gap, by an excitation within the ion, so the gap is no edge of absorption.", "The change that spin–orbit coupling makes to the gap is from HSE06 made self-consistent with it."], "values": {"band_gap_eV": 3.23, "gap_type": "indirect", "valence_top_at": "Γ", "conduction_bottom_at": "M", "least_direct_gap_eV": 3.48, "least_direct_gap_at": "M", "band_gap_with_spin_orbit_eV": 3.02, "least_direct_gap_with_spin_orbit_eV": 3.28}, "structure": {"cell": {"a": 5.501, "c": 8.596}, "sites": [["Cs", "1a", 0, 0, 0], ["Bi", "1b", 0, 0, 0.5], ["Cr", "2d", "1/3", "2/3", 0.2702], ["O", "2d", "1/3", "2/3", 0.0842], ["O", "6g", 0.0758, 0.3601, 0.3324]], "relaxed_in": "r²SCAN", "starting_structure": "a calculated one from the Alexandria database"}, "ground_state": {"method": "r²SCAN", "program": "dft", "energy_above_hull_meV_per_atom": 0, "band_gap_eV": 2.39, "band_gap_with_spin_orbit_eV": 2.24, "magnetic_order": "none"}, "run_times": {"this_property": ["HSE06 single point with band energies, 2 runs (12 atoms): 9 s (18 k-points, bands at 1 k-point) and 18 s (48 k-points, bands at 2 k-points) on 16 vCPUs (AMD EPYC).", "HSE06+SOC single point with band energies (12 atoms, 18 k-points, bands at 1 k-point): 53 s on 16 vCPUs (AMD EPYC).", "Together these used 21 vCPU-minutes."]}}